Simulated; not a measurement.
{"film": "amorphous In–Ga–Zn oxide (In:Ga:Zn = 4:1:1)", "defect": "one added H", "method": "Plane-wave PAW DFT in VASP 6.6.1, with the potentials In_d, Ga_d_GW, Zn, O and H, at 450 eV, in a periodic amorphous cell of about 72 metal atoms, made self-consistent at the one k-point (¼, ¼, ¼). Each run begins with a rough one in PBEsol, which in a charged cell gives a BRMIX warning, as it starts from neutral atoms. Every run is a single point at a structure that r²SCAN relaxed in our DFT code, in a cell that a learned potential had quenched. A defect's structure is a minimum from a search about one site. It needn't be the lowest there, nor its charge the stable one. The cell has one defect for about 100 O, and a uniform background cancels any charge. Its O are matched to the perfect film's by the least movement, which also names any vacant site, and a distance from the defect is from the nearest of that site and its H. r²SCAN and LAK are meta-GGAs, and HSE06 is a screened hybrid. A quadrupole coupling, as NMR sees it, is C_Q = eQV_zz/h, where V_zz is the largest principal value in size of the electric field gradient at the nucleus, with the atoms at rest and no spin. η is that tensor's asymmetry, from 0 to 1, and near 1 the sign of C_Q means little. Q is 2.85783 for ²H, −25.58 for ¹⁷O, 772 for ¹¹⁵In, 107 for ⁷¹Ga and 122 for ⁶⁷Zn, in mb (Pyykkö, Mol. Phys. 116, 1328, 2018), the last good to 8%. The cores are frozen, so their polarisation is left out. The atoms described are any H, any hydroxyl's O, the nearest metal to any H on metal and, where electrons are trapped, the nearby metal or pair of metals whose spheres gain most s electrons in r²SCAN. Beside an H, those must also match the metals that hold the electrons in our DFT code. If that leaves no O or no metal, the most changed one is added, which is that within 4 Å whose 1s level the defect moves most, up or down. In, Ga and Zn count as bonded to O within 2.65, 2.35 and 2.5 Å, and to H within 2.45, 2.2 and 2.25, and H to O within 1.3.", "film's_making": "The film is modelled by 7 cubic, periodic and stoichiometric cells of 174 atoms, with no surface and no hydrogen of their own. A learned potential cooled each from a melt, at 10 K/ps from 1,900 to 700 K, at no pressure. 1 more of this film's cells was dropped for beginning to crystallise. r²SCAN relaxed the cells to zero pressure, though a cube keeps a shear stress of about 1 GPa, and aged them: it put a vacancy (neutral, and +2) or a proton at each O, or a hydride beside each metal atom, relaxed, undid that and relaxed again, and kept any form that was over 0.04 eV lower with no O–O or metal–metal bond. A wider search can still find lower ones. A sputtered or ALD film isn't made so, and its structure may differ.", "known_errors": "Against PySCF's r²SCAN with all electrons in 11 small molecules, the gradients at In, Ga and Zn were on average 10 to 12% too small with the usual potentials, and 2 to 4% with semicore ones, which free the next s and p shells. With either they were about 4% too small at O, and 3% too large at H. In four cells of amorphous InGaZnO₄, semicore potentials raised In's by 10%, Ga's by 9% and Zn's by 4%. No value here is corrected for that. In five defects' cells with the usual potentials, a cutoff of 600 eV or four k-points moved an element's in r²SCAN by under 1% on average. No larger cell was tried, and no second code has repeated a film.", "lab_check": "Against seven measured couplings of Zn, Ga and O in crystalline oxides and hydroxides, r²SCAN's median miss was 20%, which misses our bar of 15%, LAK's 20% and HSE06's 18%. r²SCAN's were 20 to 26% too small at three Ga, 43% at the one Zn, and up to 17% too large at three O. With semicore potentials, which we tried afterwards, its median miss was 18%. We found none at In or H, or in a film.", "series": "Quadrupole couplings: added H atoms in amorphous In–Ga–Zn oxide (In:Ga:Zn = 4:1:1)", "cell": {"name": "cell 7, site 169", "atoms_with_no_defect": "In48 Ga12 Zn12 O102", "side_Å": 13.24, "film's_density_g/cm³": 6.37}, "charge": "+1", "hydrogen_is": "a hydroxyl", "atoms_within_4_Å_of_the_defect_or_described_below,_by_their_numbers_in_this_cell,_xyz_in_Å": "H 174: 0.00 0.00 0.00; O 151: -0.57 0.62 -0.52; O 131: 0.89 -0.55 1.57; In 33: -2.54 -0.14 0.05; Zn 70: 0.43 0.83 -2.37; In 20: -0.28 2.28 1.11; O 144: 0.42 -2.51 -0.79; O 92: -1.77 -1.70 1.27; In 8: 0.25 -2.48 1.32; O 73: 1.84 2.14 0.54; In 35: 2.75 0.40 1.19; O 169: -2.35 1.49 1.55; O 74: 1.56 -0.75 -2.85; Zn 71: 2.25 -2.04 -1.47; O 76: 3.44 -0.64 -0.47; O 95: 0.24 1.79 3.04; In 34: 0.20 -0.20 3.59; O 124: -1.02 0.08 -3.71; O 87: -0.40 3.88 -0.22; O 105: -0.51 2.62 -2.88; O 121: 2.07 2.18 -2.59; O 173: -3.44 -1.40 -1.42", "nuclei": [{"nucleus": "²H of atom 174", "is": "a hydroxyl's H", "neighbours_(and_how_many_O_each_metal_has)": "nearest O at 0.987 and 1.89 Å; its O has Zn at 2.12 Å (5 O), In at 2.18 Å (5 O), In at 2.34 Å (6 O)", "C_Q_MHz": {"r²SCAN": 0.233, "LAK": 0.232, "HSE06": 0.234}, "η": {"r²SCAN": 0.06, "LAK": 0.06, "HSE06": 0.06}}, {"nucleus": "¹⁷O of atom 151", "is": "a hydroxyl's O", "neighbours_(and_how_many_O_each_metal_has)": "Zn at 2.12 Å (5 O), In at 2.18 Å (5 O), In at 2.34 Å (6 O); H at 0.987 Å", "from_the_defect_Å": 0.99, "in_the_perfect_film": "Zn at 1.97 Å (5 O), In at 2.05 Å (5 O), In at 2.13 Å (6 O)", "moved_from_there_Å": 0.35, "in_the_perfect_film_in_r²SCAN": {"C_Q_MHz": 5.35, "η": 0.42}, "C_Q_MHz": {"r²SCAN": -4.41, "LAK": -4.73, "HSE06": -4.39}, "η": {"r²SCAN": 0.6, "LAK": 0.52, "HSE06": 0.62}}, {"nucleus": "¹¹⁵In of atom 33", "is": "the most changed metal within 4 Å", "neighbours": "O at 2.12, 2.13, 2.14, 2.18 and 2.22 Å; nearest metal Ga at 3.15 Å", "from_the_defect_Å": 2.54, "in_the_perfect_film": "O at 2.05, 2.14, 2.15, 2.18 and 2.26 Å; nearest metal Ga at 3.22 Å", "moved_from_there_Å": 0.11, "in_the_perfect_film_in_r²SCAN": {"C_Q_MHz": -184, "η": 0.61}, "C_Q_MHz": {"r²SCAN": 243, "LAK": 239, "HSE06": 253}, "η": {"r²SCAN": 0.36, "LAK": 0.35, "HSE06": 0.36}}], "other_atoms_within_4_Å": {"columns": "the atom (and its neighbours), its distance from the defect in Å, C_Q in MHz in the perfect film in r²SCAN, the same here in r²SCAN, LAK and HSE06, and η here in r²SCAN", "rows": ["O 131 (In3) 1.89 4.69 3.19 2.87 3.44 0.47", "Zn 70 (5 O) 2.55 -16.3 16.7 17.2 16.8 0.95", "In 20 (6 O) 2.55 -253 -299 -299 -317 0.61", "O 144 (InGaZn) 2.67 4.62 4.62 4.33 4.80 0.66", "O 92 (In2Ga) 2.76 5.30 5.37 4.98 5.68 0.44", "In 8 (5 O, was 4 O) 2.83 -242 -271 -268 -285 0.75", "O 73 (In3) 2.88 5.07 5.57 5.11 5.92 0.18", "In 35 (4 O) 3.02 -164 -182 -181 -195 0.92", "O 169 (In4) 3.19 2.28 -1.77 -1.67 -1.91 0.91", "O 74 (In2Zn2) 3.33 3.07 2.87 2.73 2.98 0.33", "Zn 71 (5 O) 3.38 -11.0 -12.1 -12.3 -12.1 0.85", "O 76 (In2Zn2) 3.53 -1.98 -2.03 -1.88 -2.17 0.41", "O 95 (In3) 3.54 5.64 5.60 5.17 5.90 0.21", "In 34 (5 O) 3.60 188 192 190 203 0.92", "O 124 (In3Zn) 3.84 -2.58 2.53 2.25 2.77 0.98", "O 87 (In2Zn) 3.91 3.69 4.25 3.95 4.45 0.20", "O 105 (In2GaZn) 3.93 2.81 2.36 2.24 2.46 0.62", "O 121 (InGa2Zn) 3.97 -3.11 -2.72 -2.63 -2.81 0.46", "O 173 (In3Zn) 3.98 -2.78 -2.84 -2.78 -2.97 0.66"]}, "run_times": ["r²SCAN ground state, with core levels and field gradients, in VASP, 2 runs (174 to 175 atoms): 529 to 646 s each on 16 vCPUs (Intel Xeon).", "LAK ground state, with core levels and field gradients, in VASP (175 atoms): 1,182 s on 16 vCPUs (AMD EPYC).", "HSE06 ground state, with core levels and field gradients, in VASP (175 atoms): 2,869 s on 16 vCPUs (Intel Xeon)."]}